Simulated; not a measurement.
{"step": "NH* → H* + N*", "face": "Ru(10-11)", "about": "Part of a network of reactions for the thermal atomic layer deposition of Ru on itself. The slab was cut from the crystal at rev-vdW-DF2's lattice (a = 2.711, c = 4.276 Å), and is 6.5 Å thick, with its lowest 50% of atoms held. In rev-vdW-DF2 its surface energy is 10% above that of the lowest face that was tried, (0001). In rev-vdW-DF2's tests of this slab with Cl, CO and an adatom, a finer k-mesh than the energies' moved an energy of adsorption by up to 0.02 eV (1.0%), a wider cell (where the site was the same) by 0.008 eV (0.4%), and more held layers by 0.09 eV (4.8%), where the percentages are of those energies' mean size.", "method": "Plane-wave PAW DFT in our DFT code. rev-vdW-DF2 made the structures and vibrations, from starts that learned potentials proposed, and r²SCAN+rVV10, optB88-vdW and RPBE are single points on those structures. optB88-vdW is close kin to rev-vdW-DF2, so their agreement shows little, and RPBE has no dispersion, so it binds large fragments too weakly. A star marks what is adsorbed. Each fragment is alone in its cell on a clean face, where a film that grows is crowded and rough. Energies are electronic, with no zero-point energy unless they say so. The slab is Ru56, with its lowest 28 atoms held, in a cell of 0.93 nm² by 22.5 Å, with a dipole correction. Its k-mesh is 2×2 shifted for structures and 3×3 for energies, which are extrapolated from a Gaussian smearing of 0.2 eV. Each energy had a search for lower electronic states. rev-vdW-DF2's also tested for a magnet, and the other methods have spin only where it found one. Wavenumbers are with the slab held still, so by the reduced mass the stretch of a bond to one of its atoms is too low, by up to about half where that atom is much the lighter. Reactants and products are each at their lowest found, and apart, from runs that aren't among those timed here. Atoms count as bonded within 1.22 times the sum of their covalent radii plus 0.1 Å, and hollows of different stacking aren't told apart.", "search": "The learned potential PET-MAD began 18 scans and 40 guesses with the bonds half made, and refined the lowest, which it also tried at 24 other places. Another learned potential climbed from 32 copies of the lowest tops. DFT tried 4 of the lowest paths, and a lower one may exist. Moves between sites and conformers are taken to be faster than the step. One calculator jumped between all these structures, which is the likely cause of any warning on its trajectory's energy.", "known_errors": ["Against 15 barriers of small molecules on Ru, Rh, Ir and NiAl, derived from measurements (three are those of functionals that match molecular beams, one of them RPBE), the mean absolute error was 0.41 eV (46% of the mean size) in rev-vdW-DF2, 0.50 (55%) in r²SCAN+rVV10, 0.35 (39%) in optB88-vdW and 0.16 (18%) in RPBE. On average rev-vdW-DF2 put the 7 from the gas 0.56 eV (77%) too low, the 5 splittings on the surface 0.29 eV (31%) too low and the 3 recombinations 0.28 eV (22%) too high. In rev-vdW-DF2, 29 differences between them of over 0.2 eV (0.87 on average) were 58% off, and 86% had the right sign. So rev-vdW-DF2 missed our pass mark (0.2 eV and 25%, with differences under 50% off and 85% right in sign). RPBE met it. Trends between faces are barely tested. No measured case had a halogen, a precursor or a large ligand, or was on Mo or a silicide.", "A random 162 steps were searched again on PET-MAD alone, about three times as hard and from another seed. In rev-vdW-DF2 its top was over 0.1 eV lower (about 14% of a typical barrier) in 24, and that much higher in 11. Only 10 of the lower ones were converged saddles that lead to the products, and those were at most 0.5 eV lower.", "As a test of the program alone, VASP made r²SCAN+rVV10 single points on the same structures for 1099 steps of smaller fragments without spin. Its barriers differed from our DFT code's by a mean 0.004 eV (0.6% of their mean size), and by at most 0.03."], "outcome": "The top is a saddle that was converged on DFT's forces, with a negative curvature along its mode. DFT relaxations from its two sides gave the structures before and after it. Those could stop at 0.05 eV/Å, so either may be a shelf and no true minimum.", "top_above_the_reactants_eV": {"rev-vdW-DF2": 1.23, "r²SCAN+rVV10": 1.28, "optB88-vdW": 1.25, "RPBE": 1.16, "range": "0.12 eV, 10% of their mean size (0.05 eV without RPBE)"}, "reaction_energy_eV": {"rev-vdW-DF2": -0.03, "r²SCAN+rVV10": -0.09, "optB88-vdW": 0.03, "RPBE": -0.01, "range": "0.12 eV, of values near zero (0.12 eV without RPBE)", "signs": "too near zero to tell"}, "rates": {"about": "By transition-state theory, at kT/h over the highest in free energy of the top and the two sides, with no tunnelling, diffusion or count of equivalent paths. Where two fragments meet, a constant is per site, and is to be multiplied by both coverages. The adsorbate's atoms vibrate harmonically on a rigid slab, with imaginary modes and those under 50 cm⁻¹ raised to that, which understates the entropy of what is loosely bound.", "°C": [200, 300, 400], "forward": {"rev-vdW-DF2_zero_point_change_to_the_top_eV": -0.17, "rev-vdW-DF2_prefactor_over_the_top_at_300_°C_per_s": "1.2e+13", "log10_rate_constant_per_s": {"rev-vdW-DF2": [1.7, 3.8, 5.2], "r²SCAN+rVV10": [1.2, 3.3, 4.8], "optB88-vdW": [1.4, 3.5, 5.0], "RPBE": [2.4, 4.4, 5.7], "range": [1.2, 1.1, 0.9], "range_without_RPBE": [0.5, 0.5, 0.4]}}, "backward": {"rev-vdW-DF2_zero_point_change_to_the_top_eV": -0.02, "rev-vdW-DF2_prefactor_over_the_top_at_300_°C_per_s": "1.1e+13", "log10_rate_constant_per_s": {"rev-vdW-DF2": [-0.2, 2.1, 3.8], "r²SCAN+rVV10": [-1.4, 1.2, 3.0], "optB88-vdW": [0.1, 2.4, 4.0], "RPBE": [0.7, 2.9, 4.5], "range": [2.1, 1.7, 1.5], "range_without_RPBE": [1.5, 1.2, 1.0]}}}, "in_rev-vdW-DF2": {"apart": {"NH*": "N to 4 Ru", "H*": "H to 3 Ru", "N*": "N to 4 Ru"}, "along_the_path": {"before": {"eV_against_the_top_on_the_structures_mesh": -1.19, "parting_N1–H2_Å": 1.03, "bonded": "N to 3 Ru"}, "top": {"eV_against_the_top_on_the_structures_mesh": 0.0, "parting_N1–H2_Å": 1.52, "bonded": "N to 3 Ru; H to 1 Ru"}, "after": {"eV_against_the_top_on_the_structures_mesh": -0.85, "parting_N1–H2_Å": 2.76, "bonded": "N to 3 Ru; H to 2 Ru"}}, "at_the_top": {"bonds_to_the_slab_Å": {"N1–Ru(s)": [1.93, 1.93, 2.11], "H2–Ru(s)": [1.68]}, "bader_charge_e": -0.74, "bader_charges_e": {"N1": -0.8, "H2": 0.07}, "work_function_eV": {"clean": 5.2, "with_it": 5.3}, "d_band_centre_of_the_bonded_atoms_when_clean_eV": -1.38, "largest_move_of_a_slab_atom_Å": 0.09, "wavenumbers_cm-1": "1093i 304 373 451 564 1712", "structure_Å": "N1 0.00 0.00 1.23; H2 -1.50 0.02 1.47; Ru(s) -1.54 0.00 -0.21; Ru(s) 0.71 1.38 0.08; Ru(s) 0.70 -1.38 0.08"}}, "run_times": ["a search for a fragment's poses with the learned potential PET-MAD (58 atoms): 52 s on 16 vCPUs (AMD EPYC).", "a search for a step's saddles with the learned potential PET-MAD (58 atoms): 466 s on 16 vCPUs (AMD EPYC).", "rev-vdW-DF2 search for a saddle and its ends in our DFT code, with the learned potential PET-MAD choosing the steps, 2 runs (58 atoms): 324 to 609 s each on 16 vCPUs (AMD EPYC).", "rev-vdW-DF2 relaxation of a slab in our DFT code (56 atoms): 27 s on 16 vCPUs (AMD EPYC).", "rev-vdW-DF2 single point on a slab in our DFT code, with a search for lower electronic states, 3 runs (56 to 58 atoms): 19 to 218 s each on 16 vCPUs (AMD EPYC).", "r²SCAN+rVV10 single point on a slab in our DFT code, with a search for lower electronic states, 2 runs (56 to 58 atoms): 114 to 134 s each on 16 vCPUs (AMD EPYC).", "optB88-vdW single point on a slab in our DFT code, with a search for lower electronic states, 2 runs (56 to 58 atoms): 44 to 45 s each on 16 vCPUs (AMD EPYC, Intel Xeon).", "RPBE single point on a slab in our DFT code, with a search for lower electronic states, 2 runs (56 to 58 atoms): 30 to 65 s each on 16 vCPUs (AMD EPYC, Intel Xeon).", "searches for saddles and their ends with a learned potential, and not DFT (58 atoms): 13 s on one shared H100.", "rev-vdW-DF2 force constants of an adsorbate by finite differences in our DFT code (58 atoms): 120 s on 16 vCPUs (AMD EPYC)."]}